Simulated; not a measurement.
{"formula": "Sr3N", "space_group": "P6_3/mcm", "property": "plasma frequency and Fermi velocity", "method": {"name": "r²SCAN+rVV10", "program": "The DFT code and BoltzTraP2 26.3.1", "known_error": "In our tests on 28 metals, its plasma frequencies missed the measured ones by 13% in the median and were mostly too high, most of all in the magnets Fe and FeSn, at 1.7 and 2.6 times the measured."}, "notes": ["BoltzTraP2 interpolated the bands from 137 irreducible k-points. The sums over the Fermi surface are at 300 K, without spin–orbit coupling. The plasma frequency is Drude's, unscreened. All electrons are taken to have one mean free path λ, which isn't calculated. Correlations that make electrons heavier are left out.", "These are the figures of the magnetic order that is given, and can change much with that order."], "values": {"plasma_frequency_eV": 2.06, "rms_fermi_velocity_1e5_m_per_s": 3.61, "resistivity_times_mean_free_path_1e-16_ohm_m2": 44.2, "lowest_plasma_frequency_eV": 2.03, "highest_plasma_frequency_eV": 2.08, "resistivity_times_mean_free_path_along_best_axis_1e-16_ohm_m2": 42.6, "resistivity_times_mean_free_path_along_worst_axis_1e-16_ohm_m2": 45.1}, "structure": {"cell": {"a": 7.165, "c": 6.686}, "sites": [["Sr", "6g", 0.2732, 0, 0.25], ["N", "2b", 0, 0, 0]], "relaxed_in": "r²SCAN+rVV10", "starting_structure": "a calculated one, made by putting other elements into a structure from the Materials Project or the Crystallography Open Database and relaxing it with the learned potential PET-OMat"}, "ground_state": {"method": "r²SCAN+rVV10", "program": "dft", "energy_above_hull_meV_per_atom": null, "magnetic_order": "antiferromagnetic"}, "notes_on_the_results": {"notes": ["The plasma frequency is 2.08 eV in the ab plane and 2.03 along c, with a root mean square of 2.06. On their own k-mesh, these sums have 0.46 states per eV and atom at the Fermi level.", "The resistivity times λ is 45.1 × 10⁻¹⁶ Ω m² in the ab plane and 42.6 along c, with a harmonic mean of 44.2.", "The remaining notes are on the crystal's structure and ground state.", "The spin density's absolute value adds up to 0.84 μB per formula unit, and the moments within atomic spheres, without their signs, to 0.02. Before it's relaxed, this state lies 4.3 meV per atom below the one without spin, and 4.0 on a finer k-mesh. Another pattern of the spins is too close in energy to rank, so the pattern is in doubt, and with it the bands near the Fermi level. DFT often gives a metal weak moments that the real one lacks, so this one's may not be real.", "The lowest ferromagnetic state lies 4.2 meV per atom above this one, with the full k-points and before either is relaxed.", "The energy above the hull has no value, since the competing phases weren't searched for spins that no one atom holds, which could lower them too. The crystal's state without spin lies at least 19 meV per atom above the hull, by our list of measured and predicted phases in the same method, and perhaps much more."]}, "run_times": {"this_property": ["r²SCAN+rVV10 single point with band energies, 2 runs (8 atoms, 384 k-points, spin-polarised): 4.2 min (bands at 137 k-points) and 6.1 min (bands at 58 k-points) on 4 vCPUs (Intel Xeon).", "r²SCAN+rVV10 single point with band energies (8 atoms, 384 k-points, bands at 320 k-points, spin-polarised): 84 s on 16 vCPUs (Intel Xeon).", "BoltzTraP2, band interpolation and Boltzmann transport, 2 runs (8 atoms, 10 bands): 4 s (137 irreducible k-points) and 5 s (58 irreducible k-points) on 4 vCPUs (AMD EPYC).", "Together these used 64 vCPU-minutes."]}}